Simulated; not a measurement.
{"formula": "BaMgBi3", "space_group": "Pbcm", "property": "plasma frequency and Fermi velocity", "method": {"name": "r²SCAN+rVV10", "program": "The DFT code and BoltzTraP2 26.3.1", "known_error": "In our tests on 28 metals, its plasma frequencies missed the measured ones by 13% in the median and were mostly too high, most of all in the magnets Fe and FeSn, at 1.7 and 2.6 times the measured."}, "notes": ["BoltzTraP2 interpolated the bands from 14950 irreducible k-points. The sums over the Fermi surface are at 300 K, without spin–orbit coupling. The plasma frequency is Drude's, unscreened. All electrons are taken to have one mean free path λ, which isn't calculated. Correlations that make electrons heavier are left out."], "caution": "Some of these results are doubtful; see the notes after them.", "values": {"plasma_frequency_eV": 3.86, "rms_fermi_velocity_1e5_m_per_s": 7.01, "resistivity_times_mean_free_path_1e-16_ohm_m2": 32.1, "lowest_plasma_frequency_eV": 0.53, "highest_plasma_frequency_eV": 4.97, "resistivity_times_mean_free_path_along_best_axis_1e-16_ohm_m2": 17.9, "resistivity_times_mean_free_path_along_worst_axis_1e-16_ohm_m2": 820}, "structure": {"cell": {"a": 15.088, "b": 6.541, "c": 6.753}, "sites": [["Ba", "4d", 0.1895, 0.0115, 0.25], ["Mg", "4c", 0.6016, 0.25, 0], ["Bi", "4c", 0.9951, 0.25, 0], ["Bi", "4d", 0.2802, 0.505, 0.25], ["Bi", "4d", 0.4318, 0.1927, 0.25]], "relaxed_in": "r²SCAN+rVV10", "starting_structure": "a calculated one from the Alexandria database"}, "ground_state": {"method": "r²SCAN+rVV10", "program": "dft", "energy_above_hull_meV_per_atom": 119, "magnetic_order": "none"}, "notes_on_the_results": {"notes": ["The plasma frequency is 4.97 eV along c, 4.43 along b and 0.53 along a, with a root mean square of 3.86. On their own k-mesh, these sums have 0.39 states per eV and atom at the Fermi level.", "The resistivity times λ is 17.9 × 10⁻¹⁶ Ω m² along c, 27.6 along b and 820 along a, with a harmonic mean of 32.1.", "These figures aren't quite converged: between the two densest k-meshes that were used, the lowest, the middle and the highest plasma frequency differ by 0.09, 0.00 and 0.17 eV, and their root mean square by 2%.", "The remaining notes are on the crystal's structure and ground state.", "Spin–orbit coupling takes the ground state's density of states at the Fermi level from 0.34 to 0.46 per eV per atom."]}, "run_times": {"this_property": ["r²SCAN+rVV10 single point with band energies, 33 runs (20 atoms, 72 k-points): from 20 s (bands at 32 k-points) to 13 min (bands at 1,246 k-points) on 16 vCPUs, summing to 2.3 h.", "BoltzTraP2, band interpolation and Boltzmann transport, 6 runs (20 atoms): from 3 s (8 bands, 32 irreducible k-points) to 49 s (12 bands, 2,646 irreducible k-points) on 4 vCPUs (AMD EPYC), summing to 87 s.", "BoltzTraP2, band interpolation and Boltzmann transport, 2 runs (20 atoms, 12 bands): 2.8 min (7,308 irreducible k-points) and 16 min (14,950 irreducible k-points) on 32 vCPUs (Intel Xeon).", "Together these used 46 vCPU-hours."]}}